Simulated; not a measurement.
{"formula": "InN", "space_group": "P6_3mc", "property": "the elastic constants, and the bulk, shear and Young's moduli", "method": {"name": "small strains, starting from the crystal as relaxed in PBE+D3", "program": "our DFT code", "run_in": "PBE+D3", "as_run": ["Our DFT code strained the relaxed crystal, in PBE+D3."], "in_general": "The cell is strained slightly along each independent direction, its atoms are relaxed, and the elastic constants are read from the stresses, in the ground state's own method and magnetic order. The moduli are Hill's means for a dense polycrystal at 0 K. They say how a perfect crystal gives at first, and nothing of when it yields or breaks. Our DFT code, VASP or ABINIT gives the forces and stresses, and our own scripts fit the constants to them. Outside our DFT code they also relax the atoms, and they correct VASP's stress for its cutoff."}, "notes": ["Our DFT code strained the relaxed crystal, in PBE+D3."], "values": {"bulk_modulus_in_GPa": 129, "shear_modulus_in_GPa": 53, "Young's_modulus_in_GPa": 139}, "structure": {"cell": {"a": 3.555, "c": 5.746}, "sites": [["In", "2b", "1/3", "2/3", 0], ["N", "2b", "1/3", "2/3", 0.3787]], "relaxed_in": "PBE+D3", "starting_structure": "a measured one from the Crystallography Open Database"}, "notes_on_the_results": {"notes": ["Elastic constants in GPa (atoms relaxed under strains of about 2%, x along a and y in the plane of a and b): C₁₁ = 206, C₁₂ = 101, C₁₃ = 82.9, C₃₃ = 212, C₄₄ = 46.5.", "A polycrystal, by Hill's mean: bulk modulus 129 GPa, shear modulus 52.6 GPa, Young's modulus 139 GPa, Poisson's ratio 0.32."]}, "run_times": {"this_calculation": ["Our DFT code, PBE+D3 relaxation in a fixed cell for the elastic constants, 4 runs (4 atoms, 5,733 k-points): from 9 s (4 steps) to 2.5 min (5 steps) on 16 vCPUs, summing to 3.1 min."]}}